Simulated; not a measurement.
{"title": "Infrared bands before and after a step. First ligand exchange, on β-Si₃N₄(10-10) with 4.5 NH₂ and 4.5 NH per nm²: Hf(NMe₂)₄ binds at N–H and loses NMe₂ as HNMe₂", "sort": "first ligand exchange", "process": "Steps of this sort occur in a precursor's half-cycle of atomic layer deposition. These molecules and this surface are one of many combinations that were calculated for comparison, and need not be a working process.", "equation": "N–H* + Hf(NMe₂)₄ → N–Hf(NMe₂)₃* + HNMe₂", "notation": "A star marks what is bound to the surface. NMe₂ is dimethylamido.", "surface": "β-Si₃N₄(10-10) with 4.5 NH₂ and 4.5 NH per nm²", "molecules": ["Hf(NMe₂)₄, tetrakis(dimethylamido)hafnium (TDMAH)", "HNMe₂, dimethylamine"], "series": [{"series": "on several surfaces: Hf(NMe₂)₄ binds at X–H and loses NMe₂ as HNMe₂", "what_changes": "the surface", "here": "β-Si₃N₄(10-10) with 4.5 NH₂ and 4.5 NH per nm²"}, {"series": "on β-Si₃N₄(10-10) with 4.5 NH₂ and 4.5 NH per nm²: M(NMe₂)₄ binds at N–H and loses NMe₂ as HNMe₂", "what_changes": "the central atom M", "here": "Hf"}, {"series": "on β-Si₃N₄(10-10) with 4.5 NH₂ and 4.5 NH per nm²: HfL₄ binds at N–H and loses L as HL", "what_changes": "the ligand L", "here": "NMe₂"}], "method": {"structures": "The slab was cut from the bulk crystal, with six planes of Si. Its lowest layers are held at the bulk's places, and their cut bonds are capped with H. Its top was annealed with the learned potential PET-MAD-S 1.6, and r²SCAN+rVV10 then chose among several forms. The cell has r²SCAN+rVV10's own lattice constants. A learned potential (or in a few steps a rule) proposed the step's product, and r²SCAN+rVV10 in our DFT code relaxed it and the surface before the step. Lower forms may exist. The periodic cell is 11.56 by 11.56 Å at 98°, with about 10 Å of vacuum along z. For this record each method relaxed all but the 48 held atoms again, in that same cell, by our quasi-Newton optimiser on VASP's forces, to 0.015 eV/Å unless a doubt says otherwise.", "dft": "Plane-wave PAW DFT in VASP 6.6.1, with a cutoff of 520 eV, the Γ point alone, Gaussian smearing of 0.01 eV, a dipole correction, and no spin unless a note says so. A value is r²SCAN+rVV10's unless it names another method.", "vibrations": "Each method's force constants are from central differences of its forces, at ±0.03 Å, or ±0.015 Å for an H on C, N, O, F or another H. Only the atoms whose positions are listed move: the added and the reacting groups, some other groups whose bond to H the step stretches, shortens or turns, and some of the atoms that hold them. The others are held in place, and atoms that a translation of the slab relates share their constants.", "bands": "A band gathers nearby modes with one assignment, and gives their summed intensity and their mean wavenumber, weighted by the intensities of r²SCAN+rVV10's modes. Another method's modes, and those with every moving H replaced by D, are matched by overlap, and left out where that is poor. Modes under 300 cm⁻¹ aren't given, nor the slab's own, nor most that are dark because like groups move out of phase. A band's coupling is the kinetic energy that the held neighbours would have as free masses, as a share of its own. It's stated from 4%, where the band is less sure, and the band is left out from 8%, or from 30% for a ligand's own motion. Some that are given still lie among the slab's own phonons, and would mix with them.", "assignments": "Our code makes the assignments, by each bond's share of the potential energy and the bends' kinetic energies. Shares are rough for bends, and for bonds in a ring or a bridge, so a name with a share under half is unsure too. “On” lists a group's bonded neighbours, and a dash says nothing of a bond's order. Symmetric and antisymmetric compare a bridge's bonds to like atoms, and otherwise the like bonds of the atom that is named first. A skeletal bend changes the directions of the named atom's bonds to heavy atoms. Its share is scaled down above 1100 cm⁻¹, where such motion is mostly recoil. A group is called hydrogen-bonded if its H points towards a C, N, O or F within 2.2 Å, and weakly so within 2.6 Å. Those limits are 2.3 and 2.9 Å for a heavier chalcogen or halogen, and 1.8 and 2.05 Å for a hydride. A force constant is the Cartesian one between the bond's two atoms, along the bond, and not a valence one.", "intensities": "An intensity is the usual double-harmonic one, per mole of cells, for only the named directions of the field. The normal one is from the slope of the whole cell's dipole, so it includes the slab's screening, and is that for a field in the vacuum. That slope is found from the forces in fields of ±0.1 V/Å in PBEsol, and otherwise from the displacements. The in-plane one sums both directions, from PBEsol's Born charges by perturbation theory, with no dipole correction. These are rough on so few k-points, and what their sum misses zero by is taken off the slab's own heavy atoms. ", "anharmonicity": "“With anharmonicity” is an estimate for stretches of H, which takes each bond as a Morse oscillator whose exponent is from DFT's forces at ±0.06 Å, with one exponent for all of a carbon's H. It's rough for hydrogen-bonded groups."}, "known_errors": ["Against 27 measured bands of groups on oxides and nitrides, mostly as powders or films, r²SCAN+rVV10's wavenumbers (with anharmonicity for stretches of H, and otherwise harmonic) are a median 1.5% off, or 27 cm⁻¹, with 11 too high. 25 are within 6%, and the worst is 9% off. Of 24 differences of 20 cm⁻¹ or more between like bands, 19 have the right sign, and their median error is 60%. 2 more measured bands couldn't be matched with a calculated one. 1 hadn't finished, and couldn't turn the verdict. That missed our marks, which were a median of 2.5%, nine in ten within 6%, four signs in five, and differences to 50%.", "Intensities weren't checked on surfaces. In 21 measured bands of 8 small gases, r²SCAN+rVV10's are a median 18% off, and lie between 0.7 and 1.6 times the measured ones, which are themselves unsure by 10 to 20%.", "The former's intensities of over 10 km/mol changed by a median of under 1% (at most 87%).", "The former's intensities of over 10 km/mol changed by a median 3% (at most 25%).", "Wavenumbers are unscaled, and are for this one structure at rest, with its periodic images moving in phase. Overtones, Fermi resonances, line widths, temperature, other conformers and sites, and coupling to groups that are held are all left out."], "before_the_step": {"moving_atoms": "Si₄N₆H₁₀", "modes_given": "24 of 60", "bands": [{"assignment": "antisymmetric N–H stretch of hydrogen-bonded NH₂ on Si", "at": "N103 N104 N105 N108", "modes": 4, "harmonic_per_cm": {"r²SCAN+rVV10": 3532, "rev-vdW-DF2": 3419, "PBEsol": 3439}, "with_anharmonicity_per_cm": 3371, "harmonic_with_D_per_cm": 2597, "normal_intensity_km_per_mol": {"r²SCAN+rVV10": 0.1, "rev-vdW-DF2": 0.2, "PBEsol": 2.1}, "bond_Å": {"r²SCAN+rVV10": 1.015, "rev-vdW-DF2": 1.025, "PBEsol": 1.027}, "force_constant_eV_per_Å2": 40.3}, {"assignment": "N–H stretch of NH on two Si", "at": "N73 N75", "modes": 2, "harmonic_per_cm": {"r²SCAN+rVV10": 3524, "rev-vdW-DF2": 3412, "PBEsol": 3394}, "with_anharmonicity_per_cm": 3365, "harmonic_with_D_per_cm": 2574, "bond_Å": {"r²SCAN+rVV10": 1.013, "rev-vdW-DF2": 1.023, "PBEsol": 1.027}, "force_constant_eV_per_Å2": 41.1}, {"assignment": "symmetric N–H stretch of hydrogen-bonded NH₂ on Si", "at": "N103 N104 N105 N108", "modes": 4, "harmonic_per_cm": {"r²SCAN+rVV10": 3422, "rev-vdW-DF2": 3304, "PBEsol": 3264}, "range_per_cm": [3422, 3432], "with_anharmonicity_per_cm": 3256, "harmonic_with_D_per_cm": 2479, "bond_Å": {"r²SCAN+rVV10": 1.017, "rev-vdW-DF2": 1.027, "PBEsol": 1.032}, "force_constant_eV_per_Å2": 39.5, "hydrogen_bond": "2.13 Å from H to N"}, {"assignment": "scissor of NH₂ on Si", "at": "N103 N104 N105 N108", "modes": 4, "harmonic_per_cm": {"r²SCAN+rVV10": 1583, "rev-vdW-DF2": 1540, "PBEsol": 1517}, "range_per_cm": [1583, 1602], "harmonic_with_D_per_cm": 1178}, {"assignment": "bend of NH on two Si", "at": "N73 N75", "modes": 2, "harmonic_per_cm": {"r²SCAN+rVV10": 1167, "rev-vdW-DF2": 1139, "PBEsol": 1134}, "range_per_cm": [1157, 1167], "harmonic_with_D_per_cm": 972, "normal_intensity_km_per_mol": {"r²SCAN+rVV10": 0.8, "rev-vdW-DF2": 0.7, "PBEsol": 0.6}}, {"assignment": "rock of NH₂ on Si", "at": "N103 N104 N105 N108", "modes": 4, "harmonic_per_cm": {"r²SCAN+rVV10": 937, "rev-vdW-DF2": 925, "PBEsol": 926}, "range_per_cm": [927, 938], "harmonic_with_D_per_cm": 734, "normal_intensity_km_per_mol": {"r²SCAN+rVV10": 1.0, "rev-vdW-DF2": 0.3, "PBEsol": 0.5}}, {"assignment": "Si–N stretch of NH₂ on Si", "at": "N103 N104 N105 N108", "share_percent": 73, "mixed_with": "antisymmetric Si–N stretch of NH on two Si (13%)", "modes": 4, "harmonic_per_cm": {"r²SCAN+rVV10": 851, "rev-vdW-DF2": 827, "PBEsol": 833}, "range_per_cm": [802, 856], "by_field_per_cm": {"normal": 855, "in_plane": 846}, "harmonic_with_D_per_cm": 818, "bond_Å": {"r²SCAN+rVV10": 1.729, "rev-vdW-DF2": 1.742, "PBEsol": 1.738}, "force_constant_eV_per_Å2": 19.7}], "strongest_left_out_for_their_coupling": ["wag of NH₂ on Si", "bend of NH on two Si", "antisymmetric Si–N stretch of NH on two Si", "torsion of NH₂ on Si", "symmetric Si–N stretch of NH on two Si"]}, "after_the_step": {"moving_atoms": "HfSi₄C₆H₂₇N₉", "modes_given": "81 of 141", "bands": [{"assignment": "antisymmetric N–H stretch of NH₂ on Si", "at": "N104", "modes": 1, "harmonic_per_cm": {"r²SCAN+rVV10": 3616, "rev-vdW-DF2": 3511, "PBEsol": 3531}, "with_anharmonicity_per_cm": 3458, "harmonic_with_D_per_cm": 2667, "normal_intensity_km_per_mol": {"r²SCAN+rVV10": 0.3, "rev-vdW-DF2": 0.4, "PBEsol": 0.5}, "bond_Å": {"r²SCAN+rVV10": 1.01, "rev-vdW-DF2": 1.019, "PBEsol": 1.02}, "force_constant_eV_per_Å2": 42.4}, {"assignment": "N–H stretch of NH on two Si", "at": "N73 N75", "modes": 2, "harmonic_per_cm": {"r²SCAN+rVV10": 3548, "rev-vdW-DF2": 3446, "PBEsol": 3452}, "range_per_cm": [3534, 3557], "with_anharmonicity_per_cm": 3389, "harmonic_with_D_per_cm": 2593, "bond_Å": {"r²SCAN+rVV10": 1.012, "rev-vdW-DF2": 1.021, "PBEsol": 1.022}, "force_constant_eV_per_Å2": 41.8}, {"assignment": "antisymmetric N–H stretch of weakly hydrogen-bonded NH₂ on Si", "at": "N108", "modes": 1, "harmonic_per_cm": {"r²SCAN+rVV10": 3520, "rev-vdW-DF2": 3410, "PBEsol": 3408}, "with_anharmonicity_per_cm": 3360, "harmonic_with_D_per_cm": 2588, "normal_intensity_km_per_mol": {"r²SCAN+rVV10": 0.5, "rev-vdW-DF2": 0.2, "PBEsol": 2.6}, "bond_Å": {"r²SCAN+rVV10": 1.016, "rev-vdW-DF2": 1.026, "PBEsol": 1.029}, "force_constant_eV_per_Å2": 39.8, "hydrogen_bond": "2.22 Å from H to N"}, {"assignment": "symmetric N–H stretch of NH₂ on Si", "at": "N104", "modes": 1, "harmonic_per_cm": {"r²SCAN+rVV10": 3514, "rev-vdW-DF2": 3411, "PBEsol": 3418}, "with_anharmonicity_per_cm": 3356, "harmonic_with_D_per_cm": 2540, "bond_Å": {"r²SCAN+rVV10": 1.01, "rev-vdW-DF2": 1.02, "PBEsol": 1.021}, "force_constant_eV_per_Å2": 42.2}, {"assignment": "N–H stretch of weakly hydrogen-bonded NH on Hf and Si", "at": "N103", "modes": 1, "harmonic_per_cm": {"r²SCAN+rVV10": 3504, "rev-vdW-DF2": 3401, "PBEsol": 3393}, "with_anharmonicity_per_cm": 3345, "harmonic_with_D_per_cm": 2557, "normal_intensity_km_per_mol": {"r²SCAN+rVV10": 0.4, "rev-vdW-DF2": 0.7, "PBEsol": 0.6}, "bond_Å": {"r²SCAN+rVV10": 1.015, "rev-vdW-DF2": 1.024, "PBEsol": 1.027}, "force_constant_eV_per_Å2": 40.2, "hydrogen_bond": "2.28 Å from H to N"}, {"assignment": "free N–H stretch of hydrogen-bonded NH₂ on Hf and Si", "at": "N105", "modes": 1, "harmonic_per_cm": {"r²SCAN+rVV10": 3456, "rev-vdW-DF2": 3352, "PBEsol": 3370}, "with_anharmonicity_per_cm": 3298, "harmonic_with_D_per_cm": 2528, "normal_intensity_km_per_mol": {"r²SCAN+rVV10": 0.7, "rev-vdW-DF2": 0.6, "PBEsol": 0.4}, "bond_Å": {"r²SCAN+rVV10": 1.019, "rev-vdW-DF2": 1.029, "PBEsol": 1.03}, "force_constant_eV_per_Å2": 39.2}, {"assignment": "symmetric N–H stretch of weakly hydrogen-bonded NH₂ on Si", "at": "N108", "modes": 1, "harmonic_per_cm": {"r²SCAN+rVV10": 3441, "rev-vdW-DF2": 3332, "PBEsol": 3302}, "with_anharmonicity_per_cm": 3279, "harmonic_with_D_per_cm": 2489, "bond_Å": {"r²SCAN+rVV10": 1.017, "rev-vdW-DF2": 1.027, "PBEsol": 1.03}, "force_constant_eV_per_Å2": 39.6, "hydrogen_bond": "2.22 Å from H to N"}, {"assignment": "N–H stretch of hydrogen-bonded NH₂ on Hf and Si", "at": "N105", "modes": 1, "harmonic_per_cm": {"r²SCAN+rVV10": 3149, "rev-vdW-DF2": 3042, "PBEsol": 2961}, "with_anharmonicity_per_cm": 2936, "harmonic_with_D_per_cm": 2294, "normal_intensity_km_per_mol": {"r²SCAN+rVV10": 1.4, "rev-vdW-DF2": 1.6, "PBEsol": 2.9}, "bond_Å": {"r²SCAN+rVV10": 1.034, "rev-vdW-DF2": 1.045, "PBEsol": 1.053}, "force_constant_eV_per_Å2": 32.8, "hydrogen_bond": "1.89 Å from H to N"}, {"assignment": "C–H stretch of CH₃ on N", "at": "C140", "modes": 1, "harmonic_per_cm": {"r²SCAN+rVV10": 3068, "rev-vdW-DF2": 2990, "PBEsol": 2977}, "with_anharmonicity_per_cm": 2939, "harmonic_with_D_per_cm": 2265, "normal_intensity_km_per_mol": {"r²SCAN+rVV10": 5.0, "rev-vdW-DF2": 3.6, "PBEsol": 2.8}, "in_plane_intensity_km_per_mol": {"PBEsol": 0.4}, "bond_Å": {"r²SCAN+rVV10": 1.094, "rev-vdW-DF2": 1.102, "PBEsol": 1.106}, "force_constant_eV_per_Å2": 29.2}, {"assignment": "antisymmetric C–H stretch of CH₃ on N", "at": "C122 C124 C142 C149 C151", "modes": 5, "harmonic_per_cm": {"r²SCAN+rVV10": 3049, "rev-vdW-DF2": 2973, "PBEsol": 2981}, "range_per_cm": [3036, 3067], "by_field_per_cm": {"normal": 3042, "in_plane": 3051}, "with_anharmonicity_per_cm": 2915, "harmonic_with_D_per_cm": 2254, "normal_intensity_km_per_mol": {"r²SCAN+rVV10": 23, "rev-vdW-DF2": 19, "PBEsol": 17}, "in_plane_intensity_km_per_mol": {"PBEsol": 110}, "bond_Å": {"r²SCAN+rVV10": 1.096, "rev-vdW-DF2": 1.104, "PBEsol": 1.106}, "force_constant_eV_per_Å2": 28.9}, {"assignment": "antisymmetric C–H stretch of CH₃ on N", "at": "C124 C142 C149 C151", "modes": 4, "harmonic_per_cm": {"r²SCAN+rVV10": 2947, "rev-vdW-DF2": 2862, "PBEsol": 2876}, "range_per_cm": [2943, 2958], "with_anharmonicity_per_cm": 2817, "harmonic_with_D_per_cm": 2181, "normal_intensity_km_per_mol": {"r²SCAN+rVV10": 55, "rev-vdW-DF2": 63, "PBEsol": 24}, "in_plane_intensity_km_per_mol": {"PBEsol": 160}, "bond_Å": {"r²SCAN+rVV10": 1.103, "rev-vdW-DF2": 1.112, "PBEsol": 1.114}, "force_constant_eV_per_Å2": 26.7}, {"assignment": "symmetric C–H stretch of CH₃ on N", "at": "C124 C142 C149 C151", "modes": 3, "harmonic_per_cm": {"r²SCAN+rVV10": 2915, "rev-vdW-DF2": 2837, "PBEsol": 2846}, "range_per_cm": [2911, 2923], "by_field_per_cm": {"normal": 2922, "in_plane": 2912}, "with_anharmonicity_per_cm": 2786, "harmonic_with_D_per_cm": 2096, "normal_intensity_km_per_mol": {"r²SCAN+rVV10": 180, "rev-vdW-DF2": 140, "PBEsol": 170}, "in_plane_intensity_km_per_mol": {"PBEsol": 310}, "bond_Å": {"r²SCAN+rVV10": 1.103, "rev-vdW-DF2": 1.112, "PBEsol": 1.113}, "force_constant_eV_per_Å2": 26.8}, {"assignment": "C–H stretch of CH₃ on N", "at": "C122 C124", "modes": 3, "harmonic_per_cm": {"r²SCAN+rVV10": 2890, "rev-vdW-DF2": 2808, "PBEsol": 2818}, "range_per_cm": [2872, 2920], "with_anharmonicity_per_cm": 2753, "harmonic_with_D_per_cm": 2086, "normal_intensity_km_per_mol": {"r²SCAN+rVV10": 15, "rev-vdW-DF2": 43, "PBEsol": 32}, "in_plane_intensity_km_per_mol": {"PBEsol": 340}, "bond_Å": {"r²SCAN+rVV10": 1.106, "rev-vdW-DF2": 1.115, "PBEsol": 1.116}, "force_constant_eV_per_Å2": 26.0}, {"assignment": "antisymmetric C–H stretch of CH₃ on N", "at": "C140", "modes": 1, "harmonic_per_cm": {"r²SCAN+rVV10": 2885, "rev-vdW-DF2": 2797, "PBEsol": 2826}, "with_anharmonicity_per_cm": 2756, "harmonic_with_D_per_cm": 2133, "normal_intensity_km_per_mol": {"r²SCAN+rVV10": 17, "rev-vdW-DF2": 17, "PBEsol": 12}, "in_plane_intensity_km_per_mol": {"PBEsol": 140}, "bond_Å": {"r²SCAN+rVV10": 1.108, "rev-vdW-DF2": 1.117, "PBEsol": 1.118}, "force_constant_eV_per_Å2": 25.4}, {"assignment": "symmetric C–H stretch of CH₃ on N", "at": "C140", "modes": 1, "harmonic_per_cm": {"r²SCAN+rVV10": 2866, "rev-vdW-DF2": 2784, "PBEsol": 2794}, "with_anharmonicity_per_cm": 2738, "harmonic_with_D_per_cm": 2062, "normal_intensity_km_per_mol": {"r²SCAN+rVV10": 0.4, "rev-vdW-DF2": 0.0, "PBEsol": 0.1}, "in_plane_intensity_km_per_mol": {"PBEsol": 380}, "bond_Å": {"r²SCAN+rVV10": 1.108, "rev-vdW-DF2": 1.117, "PBEsol": 1.119}, "force_constant_eV_per_Å2": 25.4}, {"assignment": "scissor of NH₂ on Si", "at": "N108", "share_percent": 73, "mixed_with": "scissor of NH₂ on Hf and Si (22%)", "modes": 1, "harmonic_per_cm": {"r²SCAN+rVV10": 1598, "rev-vdW-DF2": 1554, "PBEsol": 1535}, "harmonic_with_D_per_cm": 1180}, {"assignment": "scissor of NH₂ on Hf and Si", "at": "N105", "share_percent": 75, "mixed_with": "scissor of NH₂ on Si (20%)", "modes": 1, "harmonic_per_cm": {"r²SCAN+rVV10": 1575, "rev-vdW-DF2": 1531, "PBEsol": 1511}, "harmonic_with_D_per_cm": 1156, "normal_intensity_km_per_mol": {"r²SCAN+rVV10": 1.7, "rev-vdW-DF2": 1.5, "PBEsol": 0.9}}, {"assignment": "scissor of NH₂ on Si", "at": "N104", "modes": 1, "harmonic_per_cm": {"r²SCAN+rVV10": 1563, "rev-vdW-DF2": 1515, "PBEsol": 1492}, "harmonic_with_D_per_cm": 1171}, {"assignment": "antisymmetric deformation of CH₃ on N", "modes": 12, "harmonic_per_cm": {"r²SCAN+rVV10": 1480, "rev-vdW-DF2": 1435, "PBEsol": 1411}, "range_per_cm": [1453, 1505], "harmonic_with_D_per_cm": 1065, "normal_intensity_km_per_mol": {"r²SCAN+rVV10": 15, "rev-vdW-DF2": 14, "PBEsol": 17}, "in_plane_intensity_km_per_mol": {"PBEsol": 73}}, {"assignment": "umbrella of CH₃ on N", "modes": 6, "harmonic_per_cm": {"r²SCAN+rVV10": 1429, "rev-vdW-DF2": 1390, "PBEsol": 1365}, "range_per_cm": [1413, 1449], "harmonic_with_D_per_cm": 1069, "normal_intensity_km_per_mol": {"r²SCAN+rVV10": 2.7, "rev-vdW-DF2": 2.2, "PBEsol": 1.7}, "in_plane_intensity_km_per_mol": {"PBEsol": 17}}, {"assignment": "rock of CH₃ on N", "share_percent": 69, "modes": 3, "harmonic_per_cm": {"r²SCAN+rVV10": 1270, "rev-vdW-DF2": 1230, "PBEsol": 1223}, "range_per_cm": [1265, 1278], "by_field_per_cm": {"normal": 1277, "in_plane": 1268}, "normal_intensity_km_per_mol": {"r²SCAN+rVV10": 22, "rev-vdW-DF2": 23, "PBEsol": 23}, "in_plane_intensity_km_per_mol": {"PBEsol": 180}}, {"assignment": "antisymmetric N–C stretch of CH₃ on N", "share_percent": 78, "modes": 3, "harmonic_per_cm": {"r²SCAN+rVV10": 1175, "rev-vdW-DF2": 1149, "PBEsol": 1179}, "range_per_cm": [1169, 1179], "harmonic_with_D_per_cm": 1170, "bond_Å": {"r²SCAN+rVV10": 1.445, "rev-vdW-DF2": 1.45, "PBEsol": 1.441}, "force_constant_eV_per_Å2": 20.5}, {"assignment": "bend of NH on two Si", "at": "N73 N75", "share_percent": 56, "mixed_with": "rock of CH₃ on N (27%)", "modes": 2, "harmonic_per_cm": {"r²SCAN+rVV10": 1157, "rev-vdW-DF2": 1124, "PBEsol": 1110}, "range_per_cm": [1142, 1159]}, {"assignment": "rock of CH₃ on N", "share_percent": 73, "modes": 3, "harmonic_per_cm": {"r²SCAN+rVV10": 1148, "rev-vdW-DF2": 1114, "PBEsol": 1100}, "harmonic_with_D_per_cm": 922}, {"assignment": "twist of NH₂ on Hf and Si", "at": "N105", "share_percent": 45, "mixed_with": "wag of NH₂ on Hf and Si (23%); rock of CH₃ on N (17%)", "modes": 1, "harmonic_per_cm": {"r²SCAN+rVV10": 1079, "rev-vdW-DF2": 1063, "PBEsol": 1076}, "harmonic_with_D_per_cm": 827}, {"assignment": "rock of CH₃ on N", "mixed_with": "antisymmetric N–C stretch of CH₃ on N (9%)", "modes": 6, "harmonic_per_cm": {"r²SCAN+rVV10": 1078, "rev-vdW-DF2": 1046, "PBEsol": 1037}, "range_per_cm": [1073, 1106], "harmonic_with_D_per_cm": 830}, {"assignment": "bend of NH on Hf and Si", "at": "N103", "share_percent": 50, "modes": 1, "harmonic_per_cm": {"r²SCAN+rVV10": 1016, "rev-vdW-DF2": 990, "PBEsol": 996}}, {"assignment": "wag of NH₂ on Hf and Si", "at": "N105", "share_percent": 47, "mixed_with": "symmetric N–C stretch of CH₃ on N (22%)", "modes": 1, "harmonic_per_cm": {"r²SCAN+rVV10": 982, "rev-vdW-DF2": 962, "PBEsol": 954}}, {"assignment": "symmetric N–C stretch of CH₃ on N", "share_percent": 65, "modes": 3, "harmonic_per_cm": {"r²SCAN+rVV10": 971, "rev-vdW-DF2": 948, "PBEsol": 966}, "range_per_cm": [967, 987], "by_field_per_cm": {"normal": 977, "in_plane": 970}, "harmonic_with_D_per_cm": 837, "bond_Å": {"r²SCAN+rVV10": 1.446, "rev-vdW-DF2": 1.451, "PBEsol": 1.442}, "force_constant_eV_per_Å2": 20.3}, {"assignment": "rock of NH₂ on Si", "at": "N108", "modes": 1, "harmonic_per_cm": {"r²SCAN+rVV10": 935, "rev-vdW-DF2": 913, "PBEsol": 915}, "harmonic_with_D_per_cm": 731, "normal_intensity_km_per_mol": {"r²SCAN+rVV10": 0.1, "rev-vdW-DF2": 0.3, "PBEsol": 0.2}}, {"assignment": "Si–N stretch of NH on Hf and Si", "at": "N103", "share_percent": 74, "modes": 1, "harmonic_per_cm": {"r²SCAN+rVV10": 900, "rev-vdW-DF2": 876, "PBEsol": 889}, "bond_Å": {"r²SCAN+rVV10": 1.696, "rev-vdW-DF2": 1.707, "PBEsol": 1.701}, "force_constant_eV_per_Å2": 21.5}, {"assignment": "rock of NH₂ on Si", "at": "N104", "modes": 1, "harmonic_per_cm": {"r²SCAN+rVV10": 853, "rev-vdW-DF2": 830, "PBEsol": 825}, "harmonic_with_D_per_cm": 697, "normal_intensity_km_per_mol": {"r²SCAN+rVV10": 1.7, "rev-vdW-DF2": 1.8, "PBEsol": 2.5}}, {"assignment": "Si–N stretch of NH₂ on Si", "at": "N104 N108", "share_percent": 79, "modes": 2, "harmonic_per_cm": {"r²SCAN+rVV10": 814, "rev-vdW-DF2": 789, "PBEsol": 798}, "range_per_cm": [808, 818], "by_field_per_cm": {"normal": 816, "in_plane": 809}, "harmonic_with_D_per_cm": 785, "bond_Å": {"r²SCAN+rVV10": 1.733, "rev-vdW-DF2": 1.746, "PBEsol": 1.741}, "force_constant_eV_per_Å2": 19.4}, {"assignment": "Si–N stretch of NH₂ on Hf and Si", "at": "N105", "share_percent": 45, "mixed_with": "wag of NH₂ on Si (23%)", "modes": 2, "harmonic_per_cm": {"r²SCAN+rVV10": 757, "rev-vdW-DF2": 738, "PBEsol": 745}, "range_per_cm": [746, 764], "by_field_per_cm": {"normal": 763, "in_plane": 756}, "bond_Å": {"r²SCAN+rVV10": 1.775, "rev-vdW-DF2": 1.786, "PBEsol": 1.782}, "force_constant_eV_per_Å2": 14.6}, {"assignment": "Hf–N stretch of N on two C and Hf", "at": "N123 N150", "share_percent": 38, "mixed_with": "rock of CH₃ on N (33%)", "coupling_percent": 5, "modes": 2, "harmonic_per_cm": {"r²SCAN+rVV10": 525, "rev-vdW-DF2": 512, "PBEsol": 509}, "range_per_cm": [522, 530], "by_field_per_cm": {"normal": 530, "in_plane": 524}, "harmonic_with_D_per_cm": 461, "bond_Å": {"r²SCAN+rVV10": 2.059, "rev-vdW-DF2": 2.067, "PBEsol": 2.055}, "force_constant_eV_per_Å2": 16.1}, {"assignment": "antisymmetric Hf–N stretch of N on two C and Hf", "at": "N123 N141", "share_percent": 32, "mixed_with": "rock of CH₃ on N (28%)", "coupling_percent": 4, "modes": 1, "harmonic_per_cm": {"r²SCAN+rVV10": 516, "rev-vdW-DF2": 502, "PBEsol": 495}, "harmonic_with_D_per_cm": 449, "normal_intensity_km_per_mol": {"r²SCAN+rVV10": 0.0, "rev-vdW-DF2": 0.1, "PBEsol": 0.6}, "bond_Å": {"r²SCAN+rVV10": 2.078, "rev-vdW-DF2": 2.088, "PBEsol": 2.075}, "force_constant_eV_per_Å2": 13.8}], "strongest_left_out_for_their_coupling": ["symmetric Si–N stretch of NH on two Si", "Hf–N stretch of NH on Hf and Si", "antisymmetric Si–N stretch of NH on two Si", "bend of NH on Hf and Si", "torsion of CH₃ on N", "skeletal bend at NH on two Si"]}, "difference_spectrum": {"about": "r²SCAN+rVV10's harmonic spectrum of the moving groups alone, after the step less before, for a field along the normal, with Gaussian lines 20 cm⁻¹ wide at half height. These are its largest peaks above 1040 cm⁻¹ that come from the bands given, each as the km/mol of one line of the same height. A band that only shifts makes a loss beside a gain, though one of the two can be too low or too weak to be listed. Gases aren't included. Nor are any groups that were held, whose intensities can change by as much or more, as an adsorbate screens or turns them.", "peaks": [{"per_cm": 3556, "mostly": "N–H stretch of NH on two Si"}, {"per_cm": 3538, "mostly": "N–H stretch of NH on two Si"}, {"per_cm": 3422, "mostly": "symmetric N–H stretch of hydrogen-bonded NH₂ on Si"}, {"per_cm": 3066, "gain": 8.5, "mostly": "C–H stretch of CH₃ on N"}, {"per_cm": 3037, "gain": 19, "mostly": "antisymmetric C–H stretch of CH₃ on N"}, {"per_cm": 2923, "gain": 180, "mostly": "symmetric C–H stretch of CH₃ on N"}, {"per_cm": 2881, "gain": 21, "mostly": "antisymmetric C–H stretch of CH₃ on N"}, {"per_cm": 1583, "mostly": "scissor of NH₂ on Si"}, {"per_cm": 1560, "mostly": "scissor of NH₂ on Si"}, {"per_cm": 1277, "mostly": "rock of CH₃ on N"}, {"per_cm": 1178, "mostly": "antisymmetric N–C stretch of CH₃ on N"}, {"per_cm": 1080, "mostly": "twist of NH₂ on Hf and Si"}], "held_groups": "By PBEsol's forces in fields of ±0.1 V/Å, and with each bond as a local mode, the held bonds' stretches' summed normal intensity goes from 15 to 21 km/mol for 8 N–H."}, "run_times": ["r²SCAN+rVV10 relaxation in VASP, after a rough warm-up in PBEsol, 2 runs (120 to 147 atoms): 455 to 807 s each on 32 vCPUs (AMD EPYC).", "r²SCAN+rVV10 force constants and dipole derivatives by finite differences in VASP, after a rough warm-up in PBEsol, 19 runs (120 to 147 atoms): 661 to 7,945 s each on 32 vCPUs (AMD EPYC, Intel Xeon).", "rev-vdW-DF2 relaxation in VASP, after a rough warm-up in PBEsol, 2 runs (120 to 147 atoms): 601 to 1,849 s each on 16 vCPUs (AMD EPYC).", "rev-vdW-DF2 force constants and dipole derivatives by finite differences in VASP, after a rough warm-up in PBEsol, 13 runs (120 to 147 atoms): 666 to 8,776 s each on 16 vCPUs (AMD EPYC).", "PBEsol relaxation in VASP, after a rough warm-up in PBEsol, 2 runs (120 to 147 atoms): 315 to 2,452 s each on 16 vCPUs (AMD EPYC).", "PBEsol force constants and dipole derivatives by finite differences in VASP, after a rough warm-up in PBEsol, 13 runs (120 to 147 atoms): 389 to 4,586 s each on 16 vCPUs (AMD EPYC, Intel Xeon).", "PBEsol Born charges by perturbation theory in VASP, after a rough warm-up in PBEsol, 2 runs (120 to 147 atoms): 2,741 to 4,572 s each on 16 vCPUs (AMD EPYC).", "PBEsol forces in two fields along the normal in VASP, after a rough warm-up in PBEsol, 2 runs (120 to 147 atoms): 321 to 669 s each on 16 vCPUs (AMD EPYC)."]}